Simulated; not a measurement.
{"formula": "Sr2Ir3ZnSn4", "space_group": "P-4m2", "property": "relaxed structure and formation energy", "method": {"name": "r²SCAN", "program": "our DFT code", "known_error": "On alloys and other crystals with few anions or none in our tests, it missed measured formation enthalpies by 0.05 eV per atom and volumes by 1.5% on average. Its competing phases and elements may have used any of our builds. Put on one zero, their energies agreed within 0.13 meV per atom in nine of ten, but about one magnetic run in fifty ended in another state."}, "notes": ["A learned potential took the relaxation's first steps, and DFT finished it. No distortion of lower symmetry was looked for, except any that an order of spins or orbitals brings, so the crystal may be unstable against one.", "The values with spin–orbit coupling rest on a further run, with no atom moved. All the others leave it out. In our tests on six compounds, our DFT code and VASP differed by 0.01 eV per atom on average in the coupling's effect on the formation energy.", "The hull is built from a list of measured and predicted phases of these elements, in the same method. Most of those were relaxed by a learned potential and then loosely by DFT, which in a few left the potential's cell as it was.", "In our tests the cohesive energies of 22 transition metals missed by 0.4 eV per atom on average, and a compound carries its elements' errors in proportion.", "The states at the Fermi level are averaged over about 0.1 eV.", "A label such as Ir1 counts that element's sites, in the structure's order.", "The formation energy is relative to fcc Sr (ferromagnetic in r²SCAN, unlike the real metal; the moments lower that metal by about 8 meV per Sr atom), fcc Ir, hcp Zn and grey Sn.", "Our list of phases has no other structure of this formula, so none was compared.", "r²SCAN puts grey tin, the reference for Sn, about 0.1 eV per atom too far below white tin, the metal (against the real difference in Mehl et al., arXiv:2010.07168). So a metal's formation energy can be about 0.1 eV too high for each Sn atom, as our fit to measured intermetallics also finds, with a wide scatter. That changes its energy above the hull only where elemental Sn is a competing phase."], "values": {"formation_energy_eV_per_atom": -0.462, "energy_above_hull_meV_per_atom": 78, "cohesive_energy_eV_per_atom": 4.41, "band_gap_eV": 0.0, "states_at_fermi_level_per_eV_per_atom": 0.61, "unenhanced_sommerfeld_coefficient_mJ_per_K2_per_mol_of_atoms": 1.45, "density_g_per_cm3": 9.46, "volume_Å3_per_atom": 22.68, "magnetic_order": "none", "formation_energy_with_spin_orbit_eV_per_atom": -0.45, "band_gap_with_spin_orbit_eV": 0.0, "states_at_fermi_level_with_spin_orbit_per_eV_per_atom": 0.59, "dimensions_of_bonding": 3, "is_polar": false, "nearest_neighbours_Å": {"Ir–Sn": 2.64, "Zn–Sn": 2.7, "Sr–Sn": 3.46}, "neighbours": {"Sr": "8 Sn (4 at 3.46 and 4 at 3.57 Å), 6 Ir (4 at 3.48 and 2 at 3.56 Å) and 2 Zn at 3.56 Å [1 more Sn at 4.21 Å]", "Ir1": "4 Sn at 2.70 Å, 4 Zn at 3.21 Å and 4 Sr at 3.56 Å", "Ir2": "5 Sn (1 at 2.64 and 4 at 2.67 Å) and 4 Sr at 3.48 Å", "Zn": "4 Sn at 2.70 Å, 4 Ir at 3.21 Å and 4 Sr at 3.56 Å", "Sn1 and Sn2": "4 Ir at 2.67 Å, 4 Sn at 3.21 Å and 4 Sr at 3.57 Å [distorted cuboctahedron]", "Sn3": "3 Ir (1 at 2.64 and 2 at 2.70 Å), 2 Zn at 2.70 Å and 4 Sr at 3.46 Å"}, "lowest_mixture_of_other_formulas": [{"formula": "SrIrSn2", "space_group": "Cmcm", "share_of_atoms": 0.578, "formation_energy_eV_per_atom": -0.606, "structure_is_by_analogy": true}, {"formula": "SrIr2Sn2", "space_group": "P4/nmm", "share_of_atoms": 0.278, "formation_energy_eV_per_atom": -0.524, "structure_is_from": "OQMD"}, {"formula": "Ir4Zn9", "space_group": "I4/mmm", "share_of_atoms": 0.144, "formation_energy_eV_per_atom": -0.305, "structure_is_from": "our own calculations"}], "energy_above_that_mixture_meV_per_atom": 78}, "structure": {"cell": {"a": 4.536, "c": 11.021}, "sites": [["Sr", "2g", 0, 0.5, 0.2494], ["Ir", "1a", 0, 0, 0], ["Ir", "2g", 0, 0.5, 0.6279], ["Zn", "1b", 0.5, 0.5, 0], ["Sn", "1c", 0.5, 0.5, 0.5], ["Sn", "1d", 0, 0, 0.5], ["Sn", "2g", 0, 0.5, 0.8676]], "relaxed_in": "r²SCAN", "before_relaxation": {"source": "a calculated one from the Alexandria database", "space_group": "P-4m2", "cell": {"a": 4.588, "c": 11.052}, "sites": [["Sr", "2g", 0, 0.5, 0.2501], ["Ir", "1a", 0, 0, 0], ["Ir", "2g", 0, 0.5, 0.6276], ["Zn", "1b", 0.5, 0.5, 0], ["Sn", "1c", 0.5, 0.5, 0.5], ["Sn", "1d", 0, 0, 0.5], ["Sn", "2g", 0, 0.5, 0.8677]]}}, "notes_on_the_results": {"notes": ["No lower state came from starting with parallel or opposed spins."]}, "run_times": {"relaxation_and_ground_state": ["The learned potential PET-MAD, first guess at the structure, which DFT may not use (10 atoms): 13 s on 4 vCPUs (AMD EPYC).", "Our DFT code, r²SCAN single point, 8 runs: from 13 s (10 atoms, 144 k-points, light settings) to 57 s (20 atoms, 72 k-points, spin-polarised, light settings) on 4 vCPUs (AMD EPYC), summing to 3.8 min.", "Our DFT code, r²SCAN single point (20 atoms, 72 k-points, spin-polarised, light settings): 22 s on 16 vCPUs (AMD EPYC).", "Our DFT code, r²SCAN relaxation (10 atoms, 192 k-points, 5 steps): 13 s on 16 vCPUs (AMD EPYC).", "Our DFT code, r²SCAN single point with band energies (10 atoms, 196 k-points, bands at 121 k-points): 16 s on 16 vCPUs (AMD EPYC).", "Our DFT code, r²SCAN single point with density of states (10 atoms, 147 k-points, 1,176-point k-mesh for the density of states): 17 s on 16 vCPUs (AMD EPYC).", "Our DFT code, r²SCAN+SOC single point with density of states (10 atoms, 147 k-points, 1,176-point k-mesh for the density of states): 47 s on 16 vCPUs (AMD EPYC).", "Together these used 47 vCPU-minutes."]}}